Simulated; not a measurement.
{"formula": "NaLiSc2F8", "space_group": "Cmmm", "property": "electric field gradients and quadrupole couplings", "method": {"name": "r²SCAN", "program": "dft", "known_error": "In our tests on 74 crystals, 83 quadrupole couplings of various elements lay typically 10% from the measured ones, and within 25% four times in five, though small ones can be far off."}, "notes": ["The gradients are for atoms at rest. Vzz is the tensor's principal value of largest size. A coupling is the size of eQVzz/h, for the isotope's tabulated quadrupole moment Q (Stone, IAEA, INDC(NDS)-0833, 2021). A site's number counts its element's sites in the structure's order.", "The remaining notes are on the crystal's structure and ground state.", "The gap of a halide in r²SCAN is typically 25 to 35% too narrow, by our tests."], "caution": "Some of these results are doubtful; see the notes after them.", "structure": {"cell": {"a": 6.7, "b": 6.972, "c": 6.478}, "sites": [["Na", "2a", 0, 0, 0], ["Li", "2d", 0, 0, 0.5], ["Sc", "4l", 0, 0.5, 0.2551], ["F", "4i", 0, 0.3206, 0], ["F", "4j", 0, 0.3115, 0.5], ["F", "8o", 0.2071, 0, 0.2693]], "relaxed_in": "r²SCAN", "starting_structure": "a calculated one from the Alexandria database"}, "values": {"sites": {"Na": {"Vzz_1e21_V_per_m2": -0.84, "asymmetry": 0.26, "Vzz_axis": "along c", "isotope": "23Na", "quadrupole_coupling_size_MHz": 2.11, "highest_NQR_line_MHz": 1.06}, "Li": {"Vzz_1e21_V_per_m2": 0.102, "asymmetry": 0.03, "isotope": "7Li", "quadrupole_coupling_size_MHz": 0.099, "highest_NQR_line_MHz": 0.049}, "Sc": {"Vzz_1e21_V_per_m2": 5.56, "asymmetry": 0.99, "isotope": "45Sc", "quadrupole_coupling_size_MHz": 29.6, "highest_NQR_line_MHz": 5.67}, "F1": {"Vzz_1e21_V_per_m2": -3.44, "asymmetry": 0.97}, "F2": {"Vzz_1e21_V_per_m2": -5.33, "asymmetry": 0.21}, "F3": {"Vzz_1e21_V_per_m2": 2.39, "asymmetry": 0.33}}}, "ground_state": {"method": "r²SCAN", "program": "dft", "energy_above_hull_meV_per_atom": 49, "magnetic_order": "none"}, "notes_on_the_results": {"notes": ["Where the asymmetry is near 1, Vzz's sign and axis say little."]}, "run_times": {"this_property": ["r²SCAN single point with electric field gradients (12 atoms, 256 k-points): 13 s on 4 vCPUs (Intel Xeon)."]}}